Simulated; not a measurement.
{"formula": "Lu3Pt", "space_group": "Pnma", "property": "orbital make-up of the electronic states", "method": {"name": "r²SCAN, with Löwdin's projections of the states", "program": "our DFT code", "known_error": "In our tests on 61 crystals, our DFT code and VASP agreed within 0.05 eV on a centre and 1 point on a share nine times in ten, but another choice of orbitals often changes a share by 10 to 60% of itself, and typically moves a centre by 0.1 eV, or by 0.3 for an early metal's d and 0.7 for a metal's p."}, "notes": ["Our DFT code projects the states on free atoms' orbitals, made orthogonal by Löwdin's method, and our own script averages over energy, so counts and shares are approximate.", "A shell's centre is the mean energy of the middle 80% of its filled states, over all its element's atoms, and its marks are the means around their 10% and 90% points. Its count includes its share of the bonds, so a formally empty shell has one too.", "Energies are from the Fermi level, and states are counted down to −12 eV, or −17 for Lu 5d. A shell may have gaps between its marks, so its centre is a mean and needn't be a level. Weight in a distant band can pull a mark far out, and the centre too.", "Densities of states are of both spins, and are converged to about 5%, except beside narrow peaks and in dips. Those at the Fermi level are averaged over about 0.1 eV, so beside a steep edge they take in its tail.", "The rest of the states lies in shells that aren't named, such as most elements' outer s, or in no orbital, as between the atoms. Most metals' empty p shells aren't projected on, so their neighbours' counts and shares take in part of that weight.", "The d shell of Lu is wide enough to take in part of the neighbours' states, so its weight in the filled states and at the Fermi level can be too high.", "r²SCAN puts Lu's filled 4f levels too high, so their centre is too shallow.", "These states are calculated without spin–orbit coupling, which would split Lu 4f and Pt 5d."], "caution": "The crystal's structure or ground state is in some doubt; see the notes after the results.", "values": {"filled_shells": {"Lu 5d": {"electrons_per_atom": 2.1, "centre_eV": -1.93, "lower_mark_eV": -4.5, "upper_mark_eV": -0.2}, "Lu 4f": {"electrons_per_atom": 14.0, "centre_eV": -5.11, "lower_mark_eV": -5.2, "upper_mark_eV": -5.0}, "Pt 5d": {"electrons_per_atom": 8.9, "centre_eV": -3.98, "lower_mark_eV": -4.7, "upper_mark_eV": -3.3}}, "states_at_the_fermi_level_per_eV_per_atom": 0.95, "mean_states_per_eV_per_atom_in_ranges_from_the_fermi_level": {"−1.5 to 0 eV": 0.68, "−0.3 to 0 eV": 0.97, "0 to 0.3 eV": 0.9, "0 to 1.5 eV": 0.92}, "shares_at_the_fermi_level_percent": {"Lu 5d": 76, "Pt 5d": 4, "the rest": 19}, "states_at_the_fermi_level_per_eV_per_atom_of_its_element": {"Lu 5d": 0.96, "Lu 4f": 0.003, "Pt 5d": 0.16}}, "structure": {"cell": {"a": 6.89, "b": 9.281, "c": 6.321}, "sites": [["Lu", "4c", 0.025, 0.25, 0.1234], ["Lu", "8d", 0.1805, 0.0597, 0.6839], ["Pt", "4c", 0.3926, 0.25, 0.9571]], "relaxed_in": "r²SCAN", "starting_structure": "a calculated one from the Materials Project"}, "ground_state": {"method": "r²SCAN", "program": "our DFT code", "energy_above_hull_meV_per_atom": 17, "magnetic_order": "ferromagnetic", "kind_of_order_is_decided_in_this_method": false}, "notes_on_the_results": {"notes": ["Within 1.5 eV of the Fermi level the density of states, per eV and atom and averaged over about 0.1 eV, is highest (1.47) at the upper end of that range. Within 1.5 eV of the Fermi level it is lowest (0.25) at the lower end of that range.", "The remaining notes are on the crystal's structure and ground state.", "The magnetic order is undecided, since the lowest states are too close to rank with confidence. DFT often gives a metal weak moments that the real one lacks, so this one's may not be real."]}, "run_times": {"this_property": ["Our DFT code, r²SCAN single point with density of states (16 atoms, 120 k-points, 770-point k-mesh for the density of states, spin-polarised): 4.5 min on 16 vCPUs (AMD EPYC)."]}}